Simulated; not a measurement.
{"formula": "PbO", "space_group": "Pbcm", "property": "point defect", "of": {"defect": "Sr on Pb's site"}, "method": {"name": "r²SCAN+rVV10 supercell at one k-point, searched from several starting structures in PBEsol, corrected for its size, and set against HSE06's band edges", "program": "VASP 6.6.1, with our DFT code for the band edges and the permittivity, and pydefect 0.10.1 for the correction", "known_error": "This sort of defect wasn't checked systematically, but donors' levels deeper than 0.1 eV were 0.4 eV from measured ones on average, and anion vacancies' 0.6 eV; formation energies were 0.5 eV off for Schottky and Frenkel pairs, nearly all in halides, and a like calculation of neutral oxygen vacancies was 0.8 eV off."}, "notes": ["Charges from +4 to −2 were calculated, in a supercell of 64 atoms whose images lie 11.1 Å apart. There, at one mean-value k-point, away from Γ, VASP relaxed 21 defect structures with PBEsol, and then, with r²SCAN+rVV10, the best at each charge that the defect held. A relaxation stops, often at its first step in the second functional, once it is predicted to gain under 4 meV more in the first or 8 meV in the second, and that gain is counted. One that runs out of steps may have up to 50 meV left. The size correction (after Kumagai and Oba) uses a static permittivity of 9 to over 200 by axis.", "O₂ is taken as no richer than at 1000 K and 1 bar, and all else is at 0 K.", "The remaining notes are on the crystal's structure and ground state.", "The gap in r²SCAN+rVV10 is typically 20 to 30% too narrow, by our tests.", "With spin–orbit coupling a gap in r²SCAN+rVV10 is usually too narrow, so it needn't be nearer the real one than the gap without."], "caution": "Some of these results are doubtful; see the notes after them.", "structure": {"cell": {"a": 5.93, "b": 5.509, "c": 4.706}, "sites": [["Pb", "4d", 0.2298, 0.0109, 0.25], ["O", "4d", 0.1329, 0.407, 0.25]], "relaxed_in": "r²SCAN+rVV10", "starting_structure": "a measured one from the Crystallography Open Database"}, "values": {"host_band_gap_eV": 2.96, "stable_charges": [0], "transition_levels": [], "formation_energy_with_fermi_level_at_valence_band_top_eV": {"0": 0.48, "-1": 3.96, "-2": 7.0}, "formation_energy_with_fermi_level_in_mid_gap_eV": 0.48, "growth_for_these_energies": {"favours_the_defect": "most", "chemical_potentials_from_elements_at_0_K_eV": {"Sr": -3.55, "Pb": 0.0}, "in_equilibrium_with": ["solid SrO from the Materials Project"]}}, "ground_state": {"method": "r²SCAN+rVV10", "program": "our DFT code", "energy_above_hull_meV_per_atom": 0, "magnetic_order": "none"}, "notes_on_the_results": {"notes": ["Aligned by the mean electrostatic potential, HSE06's valence-band top lies 0.39 eV below r²SCAN+rVV10's, and its conduction-band bottom 0.15 eV above r²SCAN+rVV10's, whose gap is 2.42 eV with the supercell's settings. These values leave out spin–orbit coupling, which narrows the ground state's gap by 0.12 eV. Unless it is said below, a deep level stays put while those edges move, so its depth changes by that edge's shift.", "At a charge of 0, it has 4 O at 2.38 to 2.49 Å, where Pb had 4 O at 2.23 to 2.46 Å. At a charge of +1 the defect has the localised hole. 26% of its orbital is on one Pb, with 50% in all on three O nearby. The Pb's 4 bonds to O, of 2.25 to 2.51 Å, shorten by between 0.07 and 0.19 Å. The Pb moves 0.18 Å relative to those neighbours.", "At a charge of +2 it or the atoms near it can rearrange, but the best such structure that was found misses being stable by 0.12 eV where it comes nearest: it has 5 O at 2.41 to 2.77 Å, where Pb had 4 O at 2.23 to 2.46 Å, and lies 0.5 Å off the site, and one O atom has moved 1.1 Å off its site.", "The following capture's numbers are only for information, and aren't settled, since the energy of one of its two charges isn't. At a charge of +1 the defect can capture an electron from the conduction-band bottom, which frees 2.55 eV. The atoms then move, by 4.0 amu^½ Å in mass-weighted distance, and give 0.67 eV to phonons, so the emission peaks at 1.88 eV. Of that relaxation, 0.23 eV is the correction for the cell's size, mostly for the ions' polarisation beyond it. The motion and its forces are only those within the cell. By the forces that set off that motion, the phonons' mean energy is 44 meV, and so the Huang–Rhys factor is 15. That makes the band 0.40 eV wide at half its height in the cold, and 0.49 eV at 300 K. The two states' parabolas cross 1.3 eV up, which is the classical barrier to capture without light. Any error in HSE06's gap passes into these energies.", "These further numbers aren't settled. A state at a charge of +3 isn't counted, since this method can't put a further, loosely held hole on the same footing as the trapped first one. If it is counted, then by r²SCAN+rVV10's own states, at +4, +3, +2, 0, −1 and −2, without the trapped one, (+3/0) lies 0.17 eV above the valence-band top.", "A hole traps itself beside it by 0.40 eV, and in the perfect crystal by perhaps 0.28 eV, so the defect hardly binds it, and the energy and levels at a charge of +1 aren't counted.", "These numbers aren't settled, and are only for information. With the Fermi level at the valence-band top, the formation energy came out at 0.20 eV at a charge of +2 and 0.08 eV at +1. A localised carrier's energy is from an orbital of the distorted cell without it, and moves with its band edge from r²SCAN to HSE06. Counted from the valence-band top, the runs put the level (+1/0) at 0.40 eV.", "At a charge of −1, where it isn't stable, the last carriers may be the band's own, which only so small a cell holds near the defect. An electron that might trap itself beside it wasn't sought. Only the nearest neighbours are listed, so longer bonds may be left out. In such a compound of Pb, HSE06's gap may be too wide as well as too narrow, and the levels' depths err with it. The edges' error also passes into the formation energies of charged states, and of those with a shallow or localised carrier."]}, "run_times": {"this_property": ["Our DFT code, r²SCAN single point, 2 runs (8 atoms): 4 s (240 k-points) and 5 s (72 k-points) on 4 vCPUs (AMD EPYC 9R45).", "Our DFT code, r²SCAN single point with band energies, 5 runs (8 atoms): from 4 s (72 k-points, bands at 15 k-points) to 12 s (72 k-points, bands at 49 k-points) on 4 vCPUs, summing to 36 s.", "Our DFT code, HSE06 single point with band energies (8 atoms, 64 k-points, bands at 5 k-points): 53 s on 16 vCPUs (AMD EPYC).", "Our DFT code, r²SCAN DFPT Γ-point phonons, permittivity and Born charges with their ground state (8 atoms, 96 k-points, further k-points of its own for the field's response): 20 s on 16 vCPUs (AMD EPYC).", "Our DFT code, r²SCAN DFPT Γ-point phonons with their ground state (8 atoms, 384 k-points): 33 s on 16 vCPUs (AMD EPYC).", "pydefect, finite-size charge corrections, 30 runs: 3 to 12 s each on 4 vCPUs (AMD EPYC), summing to 2.1 min.", "Its runs, timed or not, include those on the perfect crystal, and any on an element, but not those behind its hull of competing phases."]}}